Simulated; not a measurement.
{"material": "amorphous Ba₀.₆Al₀.₄O₁.₂ on GaN", "family": "amorphous insulators on GaN and silicon carbide", "design": {"channel": "GaN", "host": "Ba", "guest": "Al", "share": 0.4, "nitrogen": 0}, "what": "one cell of amorphous Ba₀.₆Al₀.₄O₁.₂", "formula": "Al18Ba27O54", "method": "Quenched from the melt with the learned potential PET-MAD, which also gave the vibrations, and relaxed with its cell in r²SCAN (our DFT code). The gap with vibrations is from one snapshot, so its difference from the gap at rest is noisy. A gap is at Γ. It passes over one filled level for every 20 anions, and up to as many empty ones that are spread over fewer than ten atoms. Our DFT code is version 0.2.0, and VASP is version 6.6.1, in our patched build r10. PET-MAD gives forces in two ways, as the gradient of its energy and by a quicker direct prediction, which needn't agree with it. This cell was quenched with the gradient, and the glasses in the method's own check against measurements with the direct forces. The optical permittivity is from r²SCAN in VASP.", "check_against_measurements": {"summary": "Barriers for holes were compared with 18 photoemission values from three groups, mostly of simple oxides on GaN. A change of insulator within one group's values was 0.63 eV off, against 1.03 eV for predicting no change, but among the metal oxides alone it was hardly better than predicting no change. Barriers for electrons failed the same check (1.6 eV off, no better than no change), and oxynitrides, the interface's own dipole and the other properties are unchecked.", "properties": {"barrier for holes": {"bar": "missed, with an error in a change of 0.63 eV, where 0.5 was allowed and predicting no change gives 1.03", "least_change_taken_as_resolved": "0.65 eV"}}, "failed": {"barrier for electrons": "an error in a change of 1.63 eV, against a bar of 0.50 and 1.60 for predicting no change"}}, "known_limit": "Against 12 measured cases on GaN and SiC, ten of this method's conduction edges were within about 0.8 eV, as often high as low. MgO's was about 3 eV too low, and that of an oxide of Al and Ti 1.5 eV too high. So a change in the barrier for electrons between insulators was no better than predicting none.", "caveats": ["By our own rule, a cell is partly crystallised if its cations' strongest Bragg peak is over half a perfect crystal's. Glassy ones have 0.15 to 0.4 of it, and some lie between.", "The hybrid's gaps of these glasses can miss those of real films by about 2 eV either way. Silica's is 9.9 eV against a measured 8.9 (Afanas'ev and Stesmans, 2000), and MgO's barriers on GaN are 2.3 eV for holes and 0.1 for electrons, against a measured 1.2 and 2.8 (Supardan and colleagues, 2019)."], "quench_ps": 13.8, "partly_crystallised": false, "density_g_cm3": 4.553, "optical_permittivity_zz": 3.116, "gap_ev": {"r2scan": 3.353, "hse06": 4.277, "dielectric_dependent_pbe0": 5.61, "dielectric_dependent_pbe0_with_vibrations": 5.571}, "cations": {"Al": {"anions_around": 4.0, "median_bond_angstrom": 1.77}, "Ba": {"anions_around": 5.815, "median_bond_angstrom": 2.735}}, "largest_force_left_ev_angstrom": 0.055, "structure_from_learned_potential": {"lattice_angstrom": [[12.312, 0.0, 0.0], [0.0, 12.312, 0.0], [0.0, 0.0, 12.312]], "sites_fractional": [["O", 0.2639, 0.9321, 0.6495], ["Al", 0.1574, 0.2411, 0.107], ["Al", 0.5523, 0.0225, 0.3245], ["Al", 0.1872, 0.9983, 0.1824], ["Ba", 0.6063, 0.7697, 0.1041], ["O", 0.4531, 0.1093, 0.9942], ["Ba", 0.568, 0.7397, 0.4927], ["Al", 0.8051, 0.707, 0.6593], ["Al", 0.3399, 0.6581, 0.6532], ["Ba", 0.9344, 0.3535, 0.8205], ["O", 0.5595, 0.5278, 0.403], ["O", 0.8608, 0.1877, 0.5063], ["Al", 0.3408, 0.1456, 0.9138], ["Ba", 0.5942, 0.2539, 0.8274], ["O", 0.9115, 0.0693, 0.0395], ["O", 0.9664, 0.9235, 0.4771], ["O", 0.9036, 0.6959, 0.5494], ["O", 0.3873, 0.2019, 0.7955], ["Ba", 0.0091, 0.0689, 0.6205], ["O", 0.1336, 0.9012, 0.2699], ["Ba", 0.2362, 0.6823, 0.2011], ["Al", 0.8328, 0.6411, 0.9129], ["O", 0.1124, 0.6238, 0.0556], ["O", 0.6538, 0.5989, 0.2079], ["O", 0.4246, 0.5457, 0.6341], ["Ba", 0.0112, 0.387, 0.267], ["O", 0.7739, 0.8104, 0.4037], ["Ba", 0.9574, 0.8734, 0.1307], ["O", 0.2426, 0.8168, 0.8707], ["Al", 0.9748, 0.5953, 0.0597], ["O", 0.2148, 0.3351, 0.1949], ["O", 0.8466, 0.3854, 0.6451], ["Ba", 0.5183, 0.9432, 0.8314], ["O", 0.5459, 0.0408, 0.1833], ["Ba", 0.8247, 0.92, 0.8322], ["O", 0.6828, 0.0647, 0.7909], ["O", 0.7909, 0.8532, 0.6314], ["Al", 0.2091, 0.9233, 0.7787], ["O", 0.9171, 0.5423, 0.1768], ["Ba", 0.6442, 0.4398, 0.5759], ["O", 0.5655, 0.3891, 0.2012], ["Ba", 0.3178, 0.3944, 0.7433], ["Ba", 0.9526, 0.0916, 0.3404], ["O", 0.1339, 0.1502, 0.4777], ["Ba", 0.6978, 0.0608, 0.046], ["O", 0.2623, 0.3357, 0.5295], ["Al", 0.4295, 0.0222, 0.1075], ["O", 0.7, 0.042, 0.3535], ["O", 0.5681, 0.2511, 0.6276], ["Al", 0.3834, 0.8571, 0.6252], ["O", 0.8146, 0.4018, 0.4156], ["O", 0.483, 0.1172, 0.4005], ["Ba", 0.7359, 0.4475, 0.0755], ["O", 0.2093, 0.6135, 0.6882], ["O", 0.7649, 0.891, 0.1859], ["O", 0.0692, 0.9411, 0.7818], ["O", 0.1638, 0.9404, 0.0524], ["O", 0.1222, 0.1266, 0.1908], ["O", 0.0977, 0.2557, 0.6903], ["Al", 0.5455, 0.5215, 0.2597], ["O", 0.0273, 0.3561, 0.4885], ["O", 0.4935, 0.9405, 0.606], ["O", 0.5708, 0.8781, 0.3312], ["O", 0.8071, 0.2645, 0.9705], ["O", 0.9238, 0.5278, 0.9387], ["Ba", 0.3433, 0.5087, 0.4334], ["Ba", 0.0902, 0.6886, 0.8496], ["Ba", 0.3923, 0.1395, 0.5954], ["Ba", 0.0749, 0.1002, 0.917], ["O", 0.8662, 0.6971, 0.7866], ["Al", 0.8662, 0.832, 0.5092], ["Ba", 0.6782, 0.0765, 0.5802], ["O", 0.6846, 0.6381, 0.6426], ["Al", 0.7139, 0.9029, 0.3154], ["O", 0.9081, 0.7196, 0.0097], ["Al", 0.8989, 0.213, 0.0689], ["O", 0.1611, 0.6241, 0.3877], ["Al", 0.2764, 0.9051, 0.975], ["Ba", 0.6809, 0.2622, 0.3265], ["O", 0.2775, 0.0175, 0.8744], ["Al", 0.133, 0.2762, 0.5508], ["O", 0.4008, 0.8945, 0.0411], ["Ba", 0.5469, 0.6109, 0.8146], ["O", 0.322, 0.0382, 0.1969], ["O", 0.7023, 0.6072, 0.9462], ["O", 0.4681, 0.4349, 0.887], ["O", 0.4105, 0.5617, 0.2236], ["Ba", 0.0599, 0.5549, 0.551], ["O", 0.0294, 0.2744, 0.049], ["O", 0.2435, 0.2141, 0.9936], ["O", 0.6669, 0.8781, 0.9441], ["Ba", 0.1569, 0.8291, 0.4569], ["Ba", 0.8019, 0.6006, 0.3442], ["Al", 0.8853, 0.329, 0.5199], ["O", 0.3466, 0.7486, 0.5342], ["Ba", 0.2902, 0.1946, 0.3379], ["O", 0.8549, 0.2406, 0.2021], ["O", 0.4136, 0.7601, 0.729], ["Ba", 0.3944, 0.3968, 0.0782]]}, "structure_after_r2scan": {"lattice_angstrom": [[11.842, -0.202, 0.38], [-0.202, 12.687, 0.47], [0.38, 0.47, 12.311]], "sites_fractional": [["O", 0.2453, 0.9253, 0.6519], ["Al", 0.1604, 0.251, 0.0985], ["Al", 0.545, 0.0075, 0.3138], ["Al", 0.1719, 0.0173, 0.1858], ["Ba", 0.5935, 0.7574, 0.1074], ["O", 0.4543, 0.0961, 0.983], ["Ba", 0.5778, 0.7362, 0.5111], ["Al", 0.8212, 0.6899, 0.646], ["Al", 0.3449, 0.6541, 0.6621], ["Ba", 0.9225, 0.377, 0.8275], ["O", 0.5744, 0.5558, 0.4014], ["O", 0.8549, 0.1862, 0.4818], ["Al", 0.3513, 0.1535, 0.9041], ["Ba", 0.6448, 0.2254, 0.7794], ["O", 0.9107, 0.0782, 0.0754], ["O", 0.9553, 0.943, 0.4872], ["O", 0.9265, 0.7092, 0.5323], ["O", 0.4136, 0.225, 0.7901], ["Ba", 0.0048, 0.0915, 0.6032], ["O", 0.1033, 0.915, 0.2692], ["Ba", 0.2493, 0.7202, 0.2118], ["Al", 0.8645, 0.6126, 0.8981], ["O", 0.0992, 0.6789, 0.092], ["O", 0.6671, 0.5907, 0.1878], ["O", 0.4473, 0.5619, 0.6381], ["Ba", 0.0064, 0.3715, 0.2797], ["O", 0.7856, 0.8152, 0.3872], ["Ba", 0.9676, 0.86, 0.1066], ["O", 0.199, 0.842, 0.8863], ["Al", 0.978, 0.606, 0.0671], ["O", 0.2155, 0.3451, 0.1789], ["O", 0.8156, 0.3312, 0.6616], ["Ba", 0.5102, 0.9239, 0.8366], ["O", 0.5429, 0.0175, 0.1705], ["Ba", 0.8285, 0.8719, 0.8232], ["O", 0.6998, 0.0354, 0.7948], ["O", 0.7744, 0.8251, 0.621], ["Al", 0.1798, 0.9381, 0.78], ["O", 0.9208, 0.5258, 0.1792], ["Ba", 0.6274, 0.437, 0.5704], ["O", 0.5504, 0.3928, 0.2389], ["Ba", 0.3028, 0.3999, 0.7585], ["Ba", 0.923, 0.0728, 0.3106], ["O", 0.1839, 0.1804, 0.5103], ["Ba", 0.7066, 0.0542, 0.0287], ["O", 0.2565, 0.3903, 0.5496], ["Al", 0.4196, 0.0145, 0.1037], ["O", 0.6989, 0.0272, 0.332], ["O", 0.5889, 0.2169, 0.5819], ["Al", 0.3695, 0.8535, 0.6371], ["O", 0.8089, 0.4061, 0.4318], ["O", 0.4775, 0.0996, 0.3881], ["Ba", 0.7454, 0.4296, 0.096], ["O", 0.2116, 0.595, 0.6932], ["O", 0.7555, 0.8796, 0.1633], ["O", 0.042, 0.9786, 0.7814], ["O", 0.1502, 0.9833, 0.0524], ["O", 0.1229, 0.1459, 0.203], ["O", 0.105, 0.2724, 0.7148], ["Al", 0.5515, 0.5289, 0.2653], ["O", 0.0213, 0.3493, 0.5109], ["O", 0.4876, 0.9382, 0.6215], ["O", 0.5617, 0.8661, 0.3338], ["O", 0.8072, 0.2513, 0.9712], ["O", 0.9882, 0.5426, 0.9398], ["Ba", 0.347, 0.545, 0.4409], ["Ba", 0.2034, 0.6419, 0.8965], ["Ba", 0.3887, 0.1317, 0.6015], ["Ba", 0.0666, 0.1341, 0.8994], ["O", 0.8851, 0.679, 0.7686], ["Al", 0.8658, 0.834, 0.4987], ["Ba", 0.6851, 0.0391, 0.5655], ["O", 0.7084, 0.6082, 0.6266], ["Al", 0.709, 0.8924, 0.297], ["O", 0.8788, 0.6982, 0.0058], ["Al", 0.8974, 0.217, 0.0777], ["O", 0.1678, 0.6495, 0.3968], ["Al", 0.2539, 0.9296, 0.9722], ["Ba", 0.6645, 0.2496, 0.3572], ["O", 0.2739, 0.034, 0.8573], ["Al", 0.1445, 0.2981, 0.5719], ["O", 0.3725, 0.8953, 0.0442], ["Ba", 0.5703, 0.614, 0.8217], ["O", 0.3153, 0.0381, 0.203], ["O", 0.7531, 0.5189, 0.9016], ["O", 0.3795, 0.5238, 0.9091], ["O", 0.4218, 0.5844, 0.2235], ["Ba", 0.0637, 0.5507, 0.5604], ["O", 0.031, 0.2819, 0.0423], ["O", 0.2518, 0.2208, 0.9847], ["O", 0.6352, 0.7898, 0.904], ["Ba", 0.1454, 0.8345, 0.4646], ["Ba", 0.8055, 0.6005, 0.3414], ["Al", 0.8711, 0.3161, 0.5273], ["O", 0.3485, 0.7529, 0.5455], ["Ba", 0.3024, 0.2021, 0.3256], ["O", 0.8449, 0.2549, 0.2049], ["O", 0.3907, 0.7544, 0.7464], ["Ba", 0.3935, 0.4287, 0.0899]]}, "run_times": ["r²SCAN and HSE06 on the channel's crystal in our DFT code (4 atoms): 11 s on 16 vCPUs (Intel Xeon).", "melt and quench of the insulator on the channel with PET-MAD, 10 runs (287 atoms): 1,217 to 4,203 s each on 16 vCPUs (AMD EPYC).", "r²SCAN relaxation of the stack in our DFT code, 10 runs (377 atoms): 624 to 1,492 s each on 16 vCPUs (AMD EPYC, Intel Xeon).", "melt, quench and vibrations of the glass with PET-MAD, on its energy's gradient, 6 runs (99 atoms): 3,302 to 3,413 s each on 4 vCPUs (AMD EPYC).", "r²SCAN relaxation of the glass in our DFT code, 6 runs (99 atoms): 122 to 548 s each on 16 vCPUs (AMD EPYC).", "levels of the glass in our DFT code, once with HSE06 and twice with dielectric-dependent PBE0, 6 runs (99 atoms): 200 to 406 s each on 16 vCPUs (AMD EPYC)."]}